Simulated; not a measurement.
{"formula": "CsUVO6", "space_group": "P2_1/c", "property": "orbital make-up of the electronic states", "method": {"name": "r²SCAN, with Löwdin's projections of the states", "program": "our DFT code", "known_error": "In our tests on 61 crystals, our DFT code and VASP agreed within 0.05 eV on a centre and 1 point on a share nine times in ten, but another choice of orbitals often changes a share by 10 to 60% of itself, and typically moves a centre by 0.1 eV, or by 0.3 for an early metal's d and 0.7 for a metal's p."}, "notes": ["Our DFT code projects the states on free atoms' orbitals, made orthogonal by Löwdin's method, and our own script averages over energy, so counts and shares are approximate.", "A shell's centre is the mean energy of the middle 80% of its filled states, over all its element's atoms, and its marks are the means around their 10% and 90% points. Its count includes its share of the bonds, so a formally empty shell has one too.", "What a shell has below the lowest energy that is counted, as in the 2s bands of N, O and F, is left out, so its count can be short.", "Energies are from the valence-band top, and states are counted down to −12 eV, or −17 for Cs 5p. A shell may have gaps between its marks, so its centre is a mean and needn't be a level. Weight in a distant band can pull a mark far out, and the centre too.", "In reality the 5f states of U are much changed by spin–orbit coupling and by correlation, which are left out, so their figures are only a rough guide.", "The shares of the highest filled and the lowest empty state are means over any states that are degenerate with them. Those within 0.3 eV can differ, since a flatter band nearby can outweigh that state.", "The rest of the states lies in shells that aren't named, such as most elements' outer s, or in no orbital, as between the atoms. Most metals' empty p shells aren't projected on, so their neighbours' counts and shares take in part of that weight.", "The empty d shell of Cs isn't projected on, so the other atoms' shares take in part of that weight.", "The d shell of U is wide enough to take in part of the neighbours' states, so its weight in the filled states can be too high.", "These states are calculated without spin–orbit coupling, which would split Cs 5p.", "The remaining notes are on the crystal's structure and ground state.", "Where empty 5f levels set the gap, that in r²SCAN can be far narrower than a hybrid functional's, and we haven't tested it against measurement.", "With spin–orbit coupling a gap in r²SCAN is usually too narrow, so it needn't be nearer the real one than the gap without."], "caution": "The crystal's structure or ground state is in some doubt; see the notes after the results.", "structure": {"cell": {"a": 7.443, "b": 8.424, "c": 10.529, "beta": 105.81}, "sites": [["Cs", "4e", 0.0378, 0.2306, 0.3641], ["U", "4e", 0.4873, 0.021, 0.1806], ["V", "4e", 0.3963, 0.6481, 0.9439], ["O", "4e", 0.1762, 0.6327, 0.9301], ["O", "4e", 0.2403, 0.0639, 0.1236], ["O", "4e", 0.2667, 0.023, 0.7613], ["O", "4e", 0.4234, 0.7091, 0.7841], ["O", "4e", 0.466, 0.0595, 0.3938], ["O", "4e", 0.4682, 0.6566, 0.5055]], "relaxed_in": "r²SCAN", "starting_structure": "a measured one from the Crystallography Open Database"}, "values": {"filled_shells": {"Cs 5p": {"electrons_per_atom": 6.0, "centre_eV": -5.8, "lower_mark_eV": -5.9, "upper_mark_eV": -4.9}, "U 6d": {"electrons_per_atom": 1.6, "centre_eV": -3.19, "lower_mark_eV": -4.5, "upper_mark_eV": -2.1}, "U 5f": {"electrons_per_atom": 2.6, "centre_eV": -1.64, "lower_mark_eV": -3.3, "upper_mark_eV": -0.2}, "V 3d": {"electrons_per_atom": 2.9, "centre_eV": -3.25, "lower_mark_eV": -4.3, "upper_mark_eV": -1.9}, "O 2p": {"electrons_per_atom": 4.6, "centre_eV": -2.2, "lower_mark_eV": -4.0, "upper_mark_eV": -0.6}}, "shares_within_0.3_eV_of_the_valence_band_top_percent": {"O 2p": 70, "U 5f": 21, "V 3d": 1, "the rest": 8}, "shares_within_0.3_eV_of_the_conduction_band_bottom_percent": {"U 5f": 75, "V 3d": 18, "O 2p": 5, "the rest": 1}, "shares_of_the_highest_filled_state_percent": {"O 2p": 73, "U 5f": 18, "V 3d": 1, "the rest": 7}, "shares_of_the_lowest_empty_state_percent": {"U 5f": 56, "V 3d": 33, "O 2p": 9, "U 6d": 1, "the rest": 2}}, "ground_state": {"method": "r²SCAN", "program": "our DFT code", "energy_above_hull_meV_per_atom": 0, "magnetic_order": "none"}, "notes_on_the_results": {"notes": ["The highest energy at which Cs 5p holds most of the states is −5.66 eV, and the next band begins 0.90 eV above that.", "The remaining notes are on the crystal's structure and ground state.", "Learned potentials relaxed some other structures of this formula and put them higher, and DFT didn't calculate them, so one may still be lower.", "The ground state's band edges weren't searched for again with spin–orbit coupling, so its gap with that may be too wide."]}, "run_times": {"this_property": ["Our DFT code, r²SCAN single point with density of states (36 atoms, 36 k-points, 336-point k-mesh for the density of states): 2.0 min on 16 vCPUs (AMD EPYC)."]}}